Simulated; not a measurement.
{"property": "XPS core-level shifts at a defect", "host": "silicon", "formula": "Si", "space_group": "Fd-3m", "defect": "Al on a site of Si next to N on a site of Si", "symbol": "Al_Si–N_Si(0)", "charge": 0, "series": ["Core-level shifts of Al in silicon", "Core-level shifts of N in silicon", "Core-level shifts of the host's atoms around a guest on a site of Si next to N on a site of Si in silicon"], "method": "Every value is calculated by DFT, and not measured, in the plane-wave PAW program VASP 6.6.1. The cell has 216 sites, on a lattice from r²SCAN in our DFT code, with one mean-value k-point, a cutoff of 410 eV and the PAW files Al_GW, N and Si_GW. The start is the lowest state of this charge in an earlier search of many sites, shapes and spins, in r²SCAN and HSE06. Its relaxation is in the meta-GGA r²SCAN, as a closed shell. That state's bonds, charges and core levels are used to choose at most three atoms, within 5.5 Å of the defect. On that structure, r²SCAN, the screened hybrid HSE06 and the GGA PBEsol give each one's binding energy as the difference of two total energies (ΔSCF), without and with a whole core hole. Its electron leaves the cell, the valence electrons relax, and the atoms and the other core electrons are held. The hole has no spin, and there is no spin–orbit coupling. Such an energy holds a constant of the PAW file, so only its shift is given, from a reference in the same supercell. Our own code aligns each cell with the perfect one by its far atoms' core levels, and takes out the potential of a charged defect's images, as Kumagai and Oba's point charges (Phys. Rev. B 89, 195205) in the crystal's calculated static permittivity. The warm-ups start from neutral atoms' density, which in a charged cell draws a harmless warning from VASP's mixer (BRMIX).", "definitions": "A positive shift is to a higher binding energy. It's that between two peaks of one sample, with one Fermi level, in the limit of few defects. A defect that moves the Fermi level also moves all the peaks together, which isn't counted. A charged defect's own potential is counted, with no screening by free carriers or by a nearby defect of the other sign. The initial-state part is from the Kohn–Sham core level in the ground state, and the screening part is the rest, which is negative where the electrons screen the hole better than at the reference. The final state is the one that an SCF with a closed shell reached, and there are no satellites, widths or intensities. Few atoms lie beside a dilute defect, so a shift doesn't show that its peak could be seen. A small v is a vacancy.", "lab_check": "This method missed its lab check, whose mark was a mean miss of 25%. On 36 shifts of a host's atom with one or two known bonds changed, r²SCAN's mean miss was 0.63 eV, or 56% of the measured shifts' mean size (59% in HSE06 and 52% in PBEsol). Of the 34 that were measured at 0.3 eV or more, it gave 33 the right sign and 1 almost no shift, but it gave the smaller shift of Si–H in silicon the wrong sign. All are lines of O, C, Si, Ge or As, so no metal's line was checked, and none was measured at a lone defect in a bulk crystal. They are of the same bond at a surface, at an interface or in a film, where its strain, screening and charge differ. Our shift was too large in 13 of the 14 where our defect was charged (mostly O–H), and too small in 15 of the 22 where it was neutral. On 6 shifts between two forms of a guest, mostly in heavily doped or implanted samples, r²SCAN's mean miss was 2.55 eV (89%), with every sign right. Most of that miss is from two shifts in SiO₂ between forms of opposite charge, which it made about 2.5 times too large.", "known_error": "In our tests in r²SCAN, a cell about twice as large moved 35 shifts at 16 charged defects by a mean 0.02 eV (1.5% of their mean size) and at most 0.08, and 12 shifts at 6 neutral ones by a mean 0.04 eV (6%) and at most 0.15, at a deep defect in silicon. A cutoff of 600 eV with harder PAW files for the light elements moved 20 shifts by a mean 0.01 eV (0.7%). Like atoms' core levels in the perfect cells differ by up to 0.04 eV, and mostly by under 0.01, so a shift of under 0.1 eV means little. Searching 61 defects again, with three times the random moves, found a lower state at 7 of their 183 stable charges (4%).", "notes": ["With one k-point, atoms that should be alike beside a deep defect in silicon can differ in their places and shifts, and the most shifted of them is the one given. ", "In our tests on a few gas molecules, the frozen core of this PAW file for Al put two Al 2p shifts a mean 0.15 eV (12%) off all-electron ΔSCF's in PySCF.", "In our tests on a few gas molecules, the frozen core of this PAW file for Si made Si 2p shifts about 10% larger than all-electron ΔSCF's in PySCF with bonds to F or Cl, and about 20% with bonds to O."], "lines": [{"line": "Al 2p", "atom": "Al1", "which": "the defect's own Al", "neighbours_in_r²SCAN": "1 N at 2.12 Å and 3 Si at 2.47 Å", "against": "the line of Al_Si(-1) in the same crystal", "shift_eV": {"r²SCAN": 1.6, "HSE06": 1.62, "PBEsol": 1.46}, "agreement_between_methods": "The three methods agree on the sign. They span 0.16 eV, or 10% of their mean size.", "parts_in_r²SCAN_eV": {"initial_state": 1.5, "screening": 0.1}, "alignment_and_images_included_in_r²SCAN_eV": 0.18, "reference_sites_in_r²SCAN": [{"neighbours": "4 Si at 2.41 to 2.42 Å"}]}, {"line": "N 1s", "atom": "N2", "which": "the defect's own N", "neighbours_in_r²SCAN": "3 Si at 1.97 Å and 1 Al at 2.12 Å", "against": "the line of N_Si(-1) in the same crystal", "note": "With the hole the lowest empty level lies only 0.15 eV in PBEsol above the highest filled one, at this k-point, and the far atoms feel only part of the charge that they do of a hole in the perfect crystal (72% in PBEsol). So some charge may have fallen towards that hole, or another final state may lie close by, and this shift is less sure.", "shift_eV": {"r²SCAN": 1.58, "HSE06": 1.64, "PBEsol": 1.41}, "agreement_between_methods": "The three methods agree on the sign. They span 0.23 eV, or 15% of their mean size.", "parts_in_r²SCAN_eV": {"initial_state": 1.74, "screening": -0.16}, "alignment_and_images_included_in_r²SCAN_eV": 0.2, "reference_sites_in_r²SCAN": [{"neighbours": "3 Si at 1.83 Å"}]}, {"line": "Si 2p", "atom": "Si4", "which": "the Si whose bonds the defect changes most, or one of several such, which is on or near a site of its own, 2.0 Å from the nearest part of the defect", "neighbours_in_r²SCAN": "1 N at 1.97 Å and 3 Si at 2.39 to 2.42 Å", "against": "the line of Si in the perfect crystal", "shift_eV": {"r²SCAN": 1.19, "HSE06": 1.24, "PBEsol": 1.07}, "agreement_between_methods": "The three methods agree on the sign. They span 0.17 eV, or 15% of their mean size.", "parts_in_r²SCAN_eV": {"initial_state": 1.18, "screening": 0.01}, "alignment_and_images_included_in_r²SCAN_eV": -0.04, "reference_sites_in_r²SCAN": [{"neighbours": "4 Si at 2.36 Å"}]}], "structure_in_r²SCAN": {"shape": "One Al lies 0.39 Å from a 4-fold site of Si, with 1 N at 2.12 Å and 3 Si at 2.47 Å. One N lies on a 4-fold site of Si, with 3 Si at 1.97 Å and 1 Al at 2.12 Å. Those two atoms are 2.12 Å apart.", "largest_force_eV_per_Å": 0.03, "triplet_above_the_closed_shell_at_this_structure_and_k_point_eV": 0.9, "nearest_and_most_shifted_atoms": {"columns": "atom, x, y and z (Å from the defect's middle), and initial-state shift (eV; Al 2p, N 1s and Si 2p) from its own site in the perfect crystal, or for one of the defect's own atoms from its reference", "rows": ["Al1 -0.611 0.613 0.611 +1.50", "N2 0.611 -0.613 -0.611 +1.74", "Si3 1.705 -1.706 0.604 +1.18", "Si4 -0.604 -1.706 -1.705 +1.18", "Si5 1.707 0.605 -1.707 +1.16", "Si6 0.557 2.150 2.152 -0.46", "Si7 -2.152 2.149 -0.558 -0.46", "Si8 -2.151 -0.557 2.151 -0.45", "Si9 3.189 -3.189 -0.551 +0.13", "Si10 0.551 -3.189 -3.189 +0.13", "Si11 3.189 -0.551 -3.189 +0.13", "Si12 3.155 -0.493 2.115 +0.15", "Si13 -2.116 -0.493 -3.155 +0.15", "Si14 3.155 2.115 -0.491 +0.15", "Si15 0.493 -3.157 2.116 +0.15", "Si16 0.491 2.115 -3.155 +0.15"]}, "references": {"Al_Si(-1)": "One Al lies on a 4-fold site of Si, with 4 Si at 2.41 to 2.42 Å.", "N_Si(-1)": "One N lies 0.76 Å from a 4-fold site of Si, with 3 Si at 1.83 Å."}, "primitive_cell_Å": ["0.0000 2.7221 -2.7221", "-2.7221 -2.7221 0.0000", "0.0000 2.7221 2.7221"], "supercell_matrix": [[-3, -6, -3], [-3, 0, 3], [-3, 0, -3]], "nearest_image_Å": 16.3}, "run_times": ["r²SCAN relaxation in VASP, with core levels and a triplet's single point, 3 runs (216 atoms): 1,553 to 3,955 s each on 16 vCPUs (AMD EPYC).", "r²SCAN relaxation of the perfect cell in VASP, with core levels and Bader charges (216 atoms): 645 s on 16 vCPUs (AMD EPYC).", "r²SCAN single point in VASP, and its Bader charges in critic2 (216 atoms): 600 s on 16 vCPUs (AMD EPYC).", "r²SCAN single points without a core hole and with each, in VASP, from a semilocal warm-up, 4 runs (216 atoms): 972 to 3,468 s each on 16 vCPUs (AMD EPYC, Intel Xeon).", "HSE06 single point without a core hole, in VASP, from a semilocal warm-up, 4 runs (216 atoms): 1,399 to 1,885 s each on 16 vCPUs (AMD EPYC).", "HSE06 single point with a core hole, in VASP, from a semilocal warm-up, 6 runs (216 atoms): 1,373 to 2,371 s each on 16 vCPUs (AMD EPYC, Intel Xeon).", "PBEsol single points without a core hole and with each, in VASP, from a semilocal warm-up, 4 runs (216 atoms): 401 to 937 s each on 16 vCPUs (AMD EPYC).", "PBEsol single point without a core hole, in VASP, from a semilocal warm-up (216 atoms): 205 s on 16 vCPUs (AMD EPYC)."]}